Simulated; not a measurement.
{"formula": "Y2CuB2", "space_group": "Cmmm", "property": "magnetic ground state among collinear orders", "method": {"name": "r²SCAN", "program": "dft", "known_error": "On metals with no moment on V to Ni or in an f shell in our tests, it told rightly whether a magnet has a net moment or is an antiferromagnet in 4 of 7, gave moments to 7 of 18 that have no magnetic order, and made weak magnets' moments several times too large. Its competing phases and elements may have used any of our builds. Put on one zero, their energies agreed within 0.13 meV per atom in nine of ten, but about one magnetic run in fifty ended in another state."}, "notes": ["The moments are spins alone, and a site's is that within a sphere whose radius is about 0.4 of its atom's shortest bond.", "The polarisation is averaged over about 0.1 eV."], "caution": "Some of these results are doubtful; see the notes after them.", "structure": {"cell": {"a": 3.193, "b": 13.922, "c": 3.612}, "sites": [["Y", "4i", 0, 0.1312, 0], ["Cu", "2c", 0.5, 0, 0.5], ["B", "4j", 0, 0.2711, 0.5]], "relaxed_in": "r²SCAN", "starting_structure": "a calculated one from the Open Quantum Materials Database"}, "values": {"magnetic_order": "ferromagnetic", "kind_of_order_is_decided_in_this_method": false, "net_moment_μB_per_formula_unit": 0.51, "magnetisation_T": 0.074, "site_moments_μB": {"Y": 0.07}, "spin_polarisation_at_fermi_level_percent": 9, "list_of_orders": [{"order": "parallel spins", "energy_meV_per_magnetic_atom": 0}, {"order": "no moments", "energy_meV_per_magnetic_atom": 4.0}]}, "ground_state": {"method": "r²SCAN", "program": "dft", "energy_above_hull_meV_per_atom": 87}, "notes_on_the_results": {"notes": ["By their coarse meshes of k-points, the list's energies can be several meV off.", "The magnetic order is undecided, since the lowest states are too close to rank with confidence. One of them has no moments, and the values are for another. DFT often gives a metal weak moments that the real one lacks, so this one's may not be real.", "No state is clearly lower than this one, of those found from seven collinear starts. The list's distances and energies, per Y, are from rougher runs with fewer k-points, on the structure relaxed from parallel spins. With the two compared states relaxed and with the full k-points, the best other state lies 3.8 meV per Y higher. Most of the moment lies outside the spheres of the atoms that count as magnetic, so these energies aren't couplings between those atoms' spins. One rougher run, whose opposed spins are slight within the atomic spheres, ended 1.0 meV per Y above parallel spins, and isn't counted among the other states."]}}